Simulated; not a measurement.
{"formula": "Ca8PdAg2", "space_group": "Cm", "property": "relaxed structure and formation energy", "method": {"name": "r²SCAN", "program": "dft", "known_error": "On alloys and other crystals with few anions or none in our tests, it missed measured formation enthalpies by 0.05 eV per atom and volumes by 1.5% on average. Its competing phases and elements may have used any of our builds. Put on one zero, their energies agreed within 0.13 meV per atom in nine of ten, but about one magnetic run in fifty ended in another state."}, "notes": ["A learned potential took the relaxation's first steps, and DFT finished it. No distortion of lower symmetry was looked for, except any that an order of spins or orbitals brings, so the crystal may be unstable against one.", "The hull is built from a list of measured and predicted phases of these elements, in the same method. Most of those were relaxed by a learned potential and then loosely by DFT, which in a few left the potential's cell as it was.", "In our tests the cohesive energies of 22 transition metals missed by 0.4 eV per atom on average, and a compound carries its elements' errors in proportion.", "The states at the Fermi level are averaged over about 0.1 eV.", "A label such as Ca1 counts that element's sites, in the structure's order.", "The formation energy is relative to fcc Ca, fcc Pd (ferromagnetic in r²SCAN, unlike the real metal; the moments lower that metal by about 10 meV per Pd atom) and fcc Ag.", "Our list of phases has no other structure of this formula, so none was compared."], "values": {"formation_energy_eV_per_atom": -0.206, "energy_above_hull_meV_per_atom": 77, "cohesive_energy_eV_per_atom": 2.62, "band_gap_eV": 0.0, "states_at_fermi_level_per_eV_per_atom": 0.7, "unenhanced_sommerfeld_coefficient_mJ_per_K2_per_mol_of_atoms": 1.64, "density_g_per_cm3": 2.91, "volume_Å3_per_atom": 33.32, "magnetic_order": "none", "dimensions_of_bonding": 3, "is_polar": true, "nearest_neighbours_Å": {"Ca–Ag": 3.0, "Ca–Pd": 3.03}, "neighbours": {"Ca1, Ca2 and Ca5": "1 Pd at 3.03 to 3.18 Å, 2 Ag at 3.06 to 3.37 Å and 9 Ca at 3.50 to 4.03 Å", "Ca3": "1 Pd at 3.06 Å, 2 Ag at 3.47 and 3.87 Å and 8 Ca at 3.67 to 3.96 Å", "Ca4": "2 Ag at 3.00 Å, 1 Pd at 3.04 Å and 9 Ca at 3.46 to 4.03 Å", "Pd": "8 Ca at 3.03 to 3.18 Å [square antiprism]", "Ag": "8 Ca at 3.00 to 3.87 Å"}, "lowest_mixture_of_other_formulas": [{"formula": "Ca3Ag", "space_group": "Pnma", "share_of_atoms": 0.591, "formation_energy_eV_per_atom": -0.178, "structure_is_by_analogy": true}, {"formula": "Ca5Pd2", "space_group": "C2/c", "share_of_atoms": 0.318, "formation_energy_eV_per_atom": -0.484, "structure_is_from": "the Materials Project"}, {"formula": "Ca5Ag3", "space_group": "I4/mcm", "share_of_atoms": 0.091, "formation_energy_eV_per_atom": -0.257, "structure_is_from": "the Materials Project"}], "energy_above_that_mixture_meV_per_atom": 77}, "structure": {"cell": {"a": 8.843, "b": 13.671, "c": 6.6, "beta": 113.28}, "sites": [["Ca", "2a", 0, 0, 0], ["Ca", "2a", 0.3055, 0, 0.6297], ["Ca", "4b", 0.14, 0.3045, 0.7945], ["Ca", "4b", 0.3663, 0.3733, 0.4038], ["Ca", "4b", 0.436, 0.1308, 0.1769], ["Pd", "2a", 0.6469, 0, 0.0229], ["Ag", "4b", 0.1719, 0.1884, 0.3449]], "relaxed_in": "r²SCAN", "before_relaxation": {"source": "a calculated one from the Alexandria database", "space_group": "Cm", "cell": {"a": 8.902, "b": 13.776, "c": 6.476, "beta": 112.84}, "sites": [["Ca", "2a", 0, 0, 0], ["Ca", "2a", 0.302, 0, 0.6302], ["Ca", "4b", 0.1421, 0.3018, 0.8037], ["Ca", "4b", 0.3645, 0.3741, 0.4093], ["Ca", "4b", 0.4366, 0.1286, 0.1842], ["Pd", "2a", 0.6467, 0, 0.0198], ["Ag", "4b", 0.1641, 0.1893, 0.3338]]}}, "notes_on_the_results": {"notes": ["No lower state came from starting with parallel or opposed spins."]}, "run_times": {"relaxation_and_ground_state": ["The learned potential PET-MAD, first guess at the structure, which DFT may not use (11 atoms): 15 s on 4 vCPUs (AMD EPYC).", "r²SCAN single point, 2 runs (11 atoms): 13 s (96 k-points, light settings) and 79 s (24 k-points, spin-polarised) on 4 vCPUs (AMD EPYC).", "r²SCAN single point, 12 runs (11 atoms): from 23 s to 62 s (both of those: 96 k-points, spin-polarised, light settings) on 16 vCPUs (Intel Xeon), summing to 7.4 min.", "r²SCAN relaxation (11 atoms, 105 k-points, 5 steps): 36 s on 16 vCPUs (Intel Xeon).", "r²SCAN single point with band energies (11 atoms, 150 k-points, bands at 188 k-points): 37 s on 16 vCPUs (Intel Xeon).", "Together these used 2.4 vCPU-hours."]}}